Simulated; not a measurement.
{"formula": "RbMg4Mn6O15", "space_group": "Im-3m", "property": "plasma frequency and Fermi velocity", "method": {"name": "r²SCAN+U (U = 1.7 eV on Mn)", "program": "The DFT code and BoltzTraP2 26.3.1", "known_error": "In our tests on 28 metals, its plasma frequencies missed the measured ones by 13% in the median and were mostly too high, most of all in the magnets Fe and FeSn, at 1.7 and 2.6 times the measured."}, "notes": ["These figures depend on the U, and this method can leave a real Mott insulator metallic.", "These are the figures of the magnetic order that is given, and can change much with that order.", "The remaining notes are on the crystal's structure and ground state.", "r²SCAN+U can choose the wrong magnetic order, or give one to a crystal that really has none."], "caution": "Some of these results are doubtful; see the notes after them.", "values": {"plasma_frequency_eV": null, "rms_fermi_velocity_1e5_m_per_s": null, "resistivity_times_mean_free_path_1e-16_ohm_m2": null, "spin_polarisation_of_current_percent": null}, "structure": {"cell": {"a": 8.29}, "sites": [["Rb", "2a", 0, 0, 0], ["Mg", "8c", 0.25, 0.25, 0.25], ["Mn", "12d", 0.25, 0, 0.5], ["O", "6b", 0, 0.5, 0.5], ["O", "24h", 0, 0.2697, 0.2697]], "relaxed_in": "r²SCAN+U (U = 1.7 eV on Mn)", "starting_structure": "a calculated one from the Materials Cloud three-dimensional crystals database, as copied in the data set Massive Atomic Diversity"}, "ground_state": {"method": "r²SCAN+U", "program": "dft", "energy_above_hull_meV_per_atom": 0, "magnetic_order": "ferromagnetic"}, "notes_on_the_results": {"notes": ["The sums over the Fermi surface are at 300 K, without spin–orbit coupling. The plasma frequency is Drude's, unscreened. All electrons are taken to have one mean free path λ, which isn't calculated. Correlations that make electrons heavier are left out. The figures below failed a check, so they are only a guide, and aren't given as values.", "The plasma frequency is 2.12 eV in all directions. The root-mean-square velocity is 5.48 × 10⁵ m/s.", "The resistivity times λ is 64.9 × 10⁻¹⁶ Ω m² in all directions.", "The mean plasma frequency is 2.12 eV for the majority spin and 0.00 eV for the minority spin, which add in squares. In these sums the two spins have 0.06 and 0.00 states per eV and atom. With one relaxation time, the current's spin polarisation is 100%, in favour of the majority spin.", "These figures fail our check of the slopes at some points, where the interpolated ones are about 7% too shallow.", "The remaining notes are on the crystal's structure and ground state.", "The crystal comes out as a metal with its U, which suits insulators: a U favours moments, and an order of charges or orbitals that would open a gap can be missed."]}, "run_times": {"this_property": ["r²SCAN+U single point with band energies, 52 runs (26 atoms, 6×6×6 k-mesh, spin-polarised): from 13 s (bands at 35 k-points) to 1.7 min (bands at 380 k-points) on 16 vCPUs, summing to 57 min.", "BoltzTraP2, band interpolation and Boltzmann transport, 6 runs (26 atoms, 6 bands): from 4 s (20 irreducible k-points) to 31 s (1,330 irreducible k-points) on 4 vCPUs (AMD EPYC), summing to 58 s.", "BoltzTraP2, band interpolation and Boltzmann transport, 2 runs (26 atoms, 6 bands): 3.2 min (3,654 irreducible k-points) and 16 min (9,500 irreducible k-points) on 32 vCPUs.", "Together these used 25 vCPU-hours."]}}